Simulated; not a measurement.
{"material": "amorphous Ge₂₈Sn₈Te₆₄", "nominal_atomic_percent": {"Ge": 28.0, "Sn": 8.0, "Te": 64.0}, "how_its_cells_were_made": "A learned potential (a NEP) cooled 6 melts of about 100 atoms (starting temperature 1200 K) at 0.7 to 2.1 K/ps, under 0.3 GPa, and another, PET-MAD, annealed them. VASP, in r²SCAN+rVV10 without spin, then relaxed each glass's atoms and volume at 0 K. The melts were cooled under a load, which was chosen to bring six trial glasses near their measured densities. So fast a quench leaves more disorder than a real glass has, and the composition may really crystallise or unmix.", "cell": "Number 3 of 6. One cell's values scatter about the glass's.", "atoms_in_the_cell": {"Ge": 28, "Sn": 8, "Te": 64}, "structure": {"method": "A learned potential's quench, last relaxed in r²SCAN+rVV10 by our DFT code.", "cubic_cell_side_angstrom": 14.909, "positions_angstrom": {"Ge": [[2.54, 9.17, 13.18], [14.77, 5.39, 1.05], [14.23, 13.46, 10.69], [8.26, 7.84, 3.6], [5.75, 8.27, 11.21], [3.19, 12.86, 2.82], [8.38, 3.26, 14.51], [0.55, 6.47, 13.77], [3.29, 13.66, 10.91], [11.26, 5.89, 2.19], [14.28, 6.23, 4.68], [14.22, 13.81, 4.49], [1.29, 10.39, 4.95], [13.07, 0.66, 11.29], [9.75, 4.9, 8.09], [13.12, 4.48, 11.16], [13.09, 14.79, 0.46], [6.35, 10.72, 1.0], [0.76, 3.9, 7.35], [12.9, 11.09, 6.7], [5.71, 10.22, 4.59], [5.31, 2.38, 2.1], [11.73, 9.44, 2.0], [9.17, 7.55, 14.34], [5.19, 1.75, 13.5], [12.7, 7.24, 7.87], [10.18, 13.34, 1.21], [11.7, 14.43, 4.65]], "Sn": [[3.08, 6.35, 9.19], [1.86, 0.28, 14.06], [7.1, 7.67, 7.63], [3.13, 6.16, 2.39], [10.12, 12.76, 10.76], [4.66, 3.01, 5.81], [8.58, 2.99, 4.05], [0.95, 2.53, 3.69]], "Te": [[11.37, 7.69, 4.1], [12.01, 7.34, 0.15], [3.59, 11.28, 14.51], [7.9, 13.14, 14.88], [8.03, 9.75, 5.74], [6.42, 8.34, 13.7], [2.3, 10.39, 2.34], [3.9, 10.26, 6.52], [4.42, 7.36, 6.63], [1.05, 12.73, 12.5], [7.65, 0.98, 2.25], [13.59, 11.17, 4.12], [1.82, 5.03, 5.05], [10.63, 0.25, 12.08], [1.96, 3.77, 0.95], [14.9, 1.56, 6.28], [7.95, 5.16, 6.23], [0.64, 13.67, 8.47], [14.1, 1.6, 13.53], [9.77, 2.57, 9.33], [9.33, 7.15, 9.42], [13.03, 3.91, 2.52], [5.99, 13.29, 9.17], [5.65, 5.81, 10.39], [3.16, 6.77, 14.09], [5.67, 14.15, 6.61], [5.64, 4.74, 3.84], [2.43, 12.8, 5.42], [4.56, 0.15, 0.52], [9.93, 12.69, 3.74], [8.96, 9.69, 1.71], [12.58, 11.47, 10.44], [8.35, 11.09, 12.39], [0.3, 7.57, 2.47], [5.54, 8.42, 2.71], [12.3, 12.36, 14.85], [3.27, 1.5, 11.7], [7.16, 9.85, 9.7], [3.37, 9.38, 10.72], [11.11, 9.33, 7.69], [12.39, 6.9, 10.48], [5.92, 12.44, 3.25], [7.11, 2.0, 9.76], [5.15, 12.59, 12.53], [10.88, 0.97, 1.25], [11.55, 3.91, 13.22], [13.37, 2.49, 9.41], [11.82, 13.51, 7.2], [9.14, 5.21, 12.61], [12.08, 4.93, 6.82], [7.06, 1.7, 6.59], [0.36, 10.9, 7.99], [3.52, 1.12, 4.07], [3.35, 3.33, 8.27], [0.06, 7.9, 6.85], [0.72, 4.68, 11.87], [14.84, 8.97, 13.17], [11.22, 2.11, 4.99], [8.86, 13.16, 8.28], [0.28, 14.62, 2.06], [5.77, 4.1, 14.57], [8.77, 5.17, 1.89], [10.46, 9.35, 12.73], [7.49, 1.15, 12.47]]}}, "density": {"method": "The volume that VASP's r²SCAN+rVV10 gave after the learned potential's quench.", "known_error": "It was about 4% under the measured density in 32 chalcogenide glasses and films.", "g_per_cm3": 5.59}, "thermal_conductivity": {"method": "Calculated by the harmonic theory of Allen and Feldman, in r²SCAN+rVV10 without spin, by our plane-wave PAW DFT code. That relaxed the cell's atoms again at its volume, to 0.003 eV/Å, and found its force constants by perturbation theory, at 300 eV and Γ. They were interpolated to 4×4×4 wavevectors. The long-ranged forces of the Born charges are left out in this cell, where the filled and empty levels at that k-point, which may be a defect's, lie within 0.5 eV, and the levels there are smeared by 0.05 eV. A mode's diffusivity sums its couplings to the others by the heat flux, and we gave that sum's delta function a Gaussian's standard deviation of 0.29 meV, which is four spacings of the lower half of the modes. The modes have Bose–Einstein statistics, and the structure is frozen at every temperature. Anharmonicity, the long free paths of sound waves, any electrons' heat and a film's interfaces are left out.", "known_error": "It usually reads low, and it failed its check on changes. For about 35 chalcogenide glasses and films at room temperature, it gave a median of about 0.75 of the measured value, and 0.6 to 1.15 for eight in ten. Most bulk selenides read about 0.7, as did Ge₂Sb₂Te₅, the best-measured film, while one laboratory's films and two Te-rich glasses mostly read high. It followed the changes among bulk Ge–Ga–Se glasses, but among like tellurides it did worse than assuming none. Other temperatures are unchecked, and many such glasses soften or crystallise below 600 K.", "cautions": ["Some of these results are doubtful; see the notes after them."], "at_300_k_w_per_m_k": 0.156, "along_x_y_and_z_at_300_k_w_per_m_k": [0.167, 0.139, 0.163], "by_temperature_w_per_m_k": {"100 K": 0.147, "150 K": 0.153, "200 K": 0.155, "250 K": 0.156, "300 K": 0.156, "400 K": 0.157, "500 K": 0.157, "600 K": 0.157}, "notes_on_the_results": {"cautions": ["In this cell, some interpolated modes away from Γ are imaginary, and are left out."]}}, "notes_on_the_results": {"remarks": ["2 of the 6 melts showed Bragg peaks at first, and ended amorphous only when cooled again, faster."]}, "run_times": ["r²SCAN+rVV10 relaxation, perturbation theory and Allen–Feldman sums in our DFT code (100 atoms): 2,520 s on 16 vCPUs (AMD EPYC)."]}